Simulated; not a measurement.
{"formula": "Zr11VO24", "space_group": "Pmm2", "property": "magnetic ground state among collinear orders", "method": {"name": "r²SCAN+U (U = 1 eV on V)", "program": "dft", "known_error": "On oxides and halides with a U in our tests, it told rightly whether a magnet has a net moment or is an antiferromagnet in 158 of 184, missed measured ordered moments by 0.3 μB on average, and gave an order to 10 of 11 that really have none. Its competing phases and elements may have used one too. Put on one zero, their energies agreed within 0.13 meV per atom in nine of ten, but about one magnetic run in fifty ended in another state."}, "notes": ["The moments are spins alone, and a site's is that within a sphere whose radius is about 0.4 of its atom's shortest bond.", "A U can give moments to a compound with one d electron that really has none, as it does the metal SrVO₃, and VO₂, whose ions really pair."], "caution": "Some of these results are doubtful; see the notes after them.", "structure": {"cell": {"a": 7.225, "b": 10.686, "c": 5.226}, "sites": [["Zr", "1a", 0, 0, 0], ["Zr", "2f", 0.2555, 0.5, 0.4642], ["Zr", "2g", 0, 0.3344, 0.9618], ["Zr", "2h", 0.5, 0.3257, 0.9707], ["Zr", "4i", 0.2472, 0.1671, 0.4772], ["V", "1c", 0.5, 0, 0.9427], ["O", "1b", 0, 0.5, 0.1656], ["O", "1b", 0, 0.5, 0.6552], ["O", "1d", 0.5, 0.5, 0.1536], ["O", "1d", 0.5, 0.5, 0.6616], ["O", "2e", 0.2094, 0, 0.3048], ["O", "2e", 0.2686, 0, 0.8044], ["O", "2g", 0, 0.1573, 0.6864], ["O", "2g", 0, 0.1771, 0.1804], ["O", "2h", 0.5, 0.1447, 0.1534], ["O", "2h", 0.5, 0.1729, 0.6595], ["O", "4i", 0.2469, 0.333, 0.7689], ["O", "4i", 0.267, 0.3306, 0.2686]], "relaxed_in": "r²SCAN+U (U = 1 eV on V)", "starting_structure": "a calculated one from the Alexandria database"}, "values": {"magnetic_order": "ferromagnetic", "kind_of_order_is_decided_in_this_method": false, "net_moment_μB_per_formula_unit": 1.0, "magnetisation_T": 0.029, "site_moments_μB": {"V": 0.78}}, "ground_state": {"method": "r²SCAN+U", "program": "dft", "energy_above_hull_meV_per_atom": 40}, "notes_on_the_results": {"notes": ["The lowest orders that were compared lie within 1 meV per magnetic atom of each other, so in this method the crystal would order only below about 10 K, if at all, unless other pairs of spins couple more strongly.", "Another structure of this formula, one from the Materials Project in space group P1, lies 20 meV per atom below the crystal.", "The magnetic order is undecided, since the lowest states are too close to rank with confidence. One of them has opposed spins and no net moment, and the values are for another.", "This is the lowest state found from nine collinear starts. With the full k-points, and relaxed only where that promised a gain, the best other state, in which the share of V–V pairs that are opposed is none at 5.23 Å, all at 7.22 Å and none at 10.69 Å, lies within 0.1 meV per V of it. The gap depends on the order: in r²SCAN+U and on the same k-points, another state, with opposed spins and no net moment, has a gap that is 0.10 eV wider.", "The electrons with a U may settle in several states, and this is the lowest that a search found in this cell."]}}